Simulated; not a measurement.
{"formula": "Fr2LiF3", "space_group": "C2/m", "property": "electric field gradients and quadrupole couplings", "method": {"name": "r²SCAN", "program": "dft", "known_error": "In our tests on 74 crystals, 83 quadrupole couplings of various elements lay typically 10% from the measured ones, and within 25% four times in five, though small ones can be far off."}, "notes": ["The gradients are for atoms at rest. Vzz is the tensor's principal value of largest size. A coupling is the size of eQVzz/h, for the isotope's tabulated quadrupole moment Q (Stone, IAEA, INDC(NDS)-0833, 2021). A site's number counts its element's sites in the structure's order.", "We haven't compared a gradient at Fr1 and Fr2 with measurement, so the known error doesn't cover it.", "The values leave out spin–orbit coupling.", "The remaining notes are on the crystal's structure and ground state.", "Rough estimates, from structures that learned potentials relaxed, put some other structures of this formula higher, and DFT didn't calculate them.", "Nearly all the compounds of Fr from which the hull is built are copies of like elements' compounds, so a missing competing phase is likelier than usual.", "The gap of a halide in r²SCAN is typically 25 to 35% too narrow, by our tests.", "With spin–orbit coupling a gap in r²SCAN is usually too narrow, so it needn't be nearer the real one than the gap without."], "caution": "Some of these results are doubtful; see the notes after them.", "values": {"sites": {"Fr1": {"Vzz_1e21_V_per_m2": 17.7, "asymmetry": 0.89}, "Fr2": {"Vzz_1e21_V_per_m2": -7.32, "asymmetry": 0.33}, "Li": {"Vzz_1e21_V_per_m2": 0.072, "asymmetry": 0.26, "Vzz_axis": "along b", "isotope": "7Li", "quadrupole_coupling_size_MHz": 0.07, "highest_NQR_line_MHz": 0.035}, "F1": {"Vzz_1e21_V_per_m2": 0.89, "asymmetry": 0.33}, "F2": {"Vzz_1e21_V_per_m2": -0.91, "asymmetry": 0.3}, "F3": {"Vzz_1e21_V_per_m2": 0.93, "asymmetry": 0.54}}}, "structure": {"cell": {"a": 12.228, "b": 6.24, "c": 8.602, "beta": 126.26}, "sites": [["Fr", "4i", 0.0779, 0, 0.3447], ["Fr", "4i", 0.3165, 0, 0.1902], ["Li", "4i", 0.3894, 0, 0.8316], ["F", "4g", 0, 0.2781, 0], ["F", "4i", 0.2167, 0, 0.777], ["F", "4i", 0.3844, 0, 0.6084]], "relaxed_in": "r²SCAN", "starting_structure": "a guess, made by putting other elements into another crystal's structure, with its cell estimated from like compounds, by learned potentials and a fit to DFT's volumes"}, "ground_state": {"method": "r²SCAN", "program": "dft", "energy_above_hull_meV_per_atom": 12, "magnetic_order": "none"}, "notes_on_the_results": {"notes": ["Where the asymmetry is near 1, Vzz's sign and axis say little."]}, "run_times": {"this_property": ["r²SCAN single point with electric field gradients (12 atoms, 144 k-points): 43 s on 4 vCPUs (Intel Xeon)."]}}